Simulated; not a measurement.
{"formula": "Ba2Pd4InGe3", "space_group": "P-4m2", "property": "Bader charges", "method": {"name": "r²SCAN, with Bader's analysis of the density", "program": "our DFT code", "known_error": "In our tests on over 100 crystals, our DFT code's and VASP's mean charges of an element differed by 0.01 e in the median, and by about 0.3 e at most, in perchlorates, where our DFT code's match a calculation with all the electrons."}, "notes": ["Sites are numbered by element in the order of the structure's list, and are given only where an element's atoms differ by 0.05 e or more.", "A Bader charge is not an oxidation state: in a salt it's usually smaller, and in an alloy it also counts how the atoms share the space.", "Our own script averages the atoms' charges, and gives any maximum of the density on a bond between two like atoms of a non-metal or metalloid to those atoms.", "Electrons between the atoms, as in an electride, count as an atom's unless the density has a maximum there."], "structure": {"cell": {"a": 4.54, "c": 10.582}, "sites": [["Ba", "2g", 0, 0.5, 0.245], ["Pd", "1a", 0, 0, 0], ["Pd", "1b", 0.5, 0.5, 0], ["Pd", "2g", 0, 0.5, 0.6398], ["In", "1c", 0.5, 0.5, 0.5], ["Ge", "1d", 0, 0, 0.5], ["Ge", "2g", 0, 0.5, 0.8872]], "relaxed_in": "r²SCAN", "starting_structure": "a calculated one from the Alexandria database"}, "values": {"mean_charges_e": {"Ba": 1.27, "Pd": -0.67, "In": 0.38, "Ge": -0.09}, "charges_of_unlike_sites_e": {"Pd1": -0.54, "Pd2": -0.55, "Pd3": -0.79, "Ge1": -0.21, "Ge2": -0.02}, "mean_basin_volumes_Å3": {"Ba": 24.8, "Pd": 22.0, "In": 20.5, "Ge": 20.0}}, "ground_state": {"method": "r²SCAN", "program": "our DFT code", "energy_above_hull_meV_per_atom": 47, "magnetic_order": "none"}, "run_times": {"this_property": ["Our DFT code, r²SCAN single point with Bader charges (10 atoms, 384 k-points): 54 s on 4 vCPUs (AMD EPYC)."]}}